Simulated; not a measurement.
{"formula": "V3Si", "space_group": "Pm-3n", "property": "magnetic moments under pressure", "method": {"name": "r²SCAN, from cells of slightly less and more volume with the shape and atoms relaxed, at 0 K", "program": "dft", "known_error": "In our tests of r²SCAN on three strongly magnetic metals, the net moment's fall with pressure was within 12% of the measured one in two of them, but three times too small in YFe₂, and in 29 crystals whose d ln m/d ln V was 1 or more, another meta-GGA found no magnetic order in half, and typically differed by a factor of two in the rest."}, "caution": "The crystal's structure or ground state is in some doubt; see the notes after the results.", "structure": {"cell": {"a": 4.677}, "sites": [["V", "6c", 0.25, 0, 0.5], ["Si", "2a", 0, 0, 0]], "relaxed_in": "r²SCAN", "starting_structure": "a measured one from the Crystallography Open Database"}, "values": {"log_moment_slope_with_log_volume": -0.72, "hydrostatic_bulk_modulus_GPa": 205}, "measured": ["The measured bulk modulus is 176 GPa, at 300 K (quoted by Lu and Klein, arXiv:cond-mat/9704251, 1997).", "Crystals usually soften as they warm, so a modulus that is measured at room temperature tends to lie below the true one at 0 K.", "Measured: bulk modulus 176 GPa (300 K).", "Measured: bulk modulus 171 GPa (300 K)."], "ground_state": {"method": "r²SCAN", "program": "dft", "energy_above_hull_meV_per_atom": 0, "magnetic_order": "ferromagnetic", "kind_of_order_is_decided_in_this_method": false}, "notes_on_the_results": {"notes": ["With 2% less and more volume (steps of 0.02 in ln V), and the shape and atoms relaxed, in the same magnetic order, the pressure changes by +4.27 and −3.94 GPa, which is a bulk modulus of 205 GPa.", "The integral of the spin density's size, which is 0.19 μB per atom, changes by +1.42% when squeezed and by −1.47% when stretched, so d ln m/d ln V is −0.72. The net moment changes by +0.013 and −0.013 μB per formula unit.", "The remaining notes are on the crystal's structure and ground state.", "The magnetic order is undecided, since the lowest states are too close to rank with confidence. DFT often gives a metal weak moments that the real one lacks, so this one's may not be real."]}, "run_times": {"this_property": ["r²SCAN relaxation in a fixed cell, 3 runs (8 atoms, 864 k-points, spin-polarised, 1 step): 10 to 13 s each on 16 vCPUs (AMD EPYC), summing to 36 s."]}}